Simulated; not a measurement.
{"material": "amorphous SiO₂/largely crystalline HfO₂ with an oxide layer of 75% Zr and 25% La", "family": "dipole layers between amorphous silica and largely crystalline hafnia", "design": {"dopant": "La", "codopant": "Zr", "share": 75}, "added_cations_1e14_per_cm2": {"La": 1.81, "Zr": 5.44}, "method": "Learned potentials made this structure. NEP89 quenched the two films, and PET-MAD relaxed them, and then, with every mass set to 25 u, melted the middle of the stack at 5000 K, held it at 3200 K for 4.5 ps, cooled it to 1400 K in 9 ps and then to 100 K, and relaxed it. r²SCAN at 500 eV (PAW, Γ point, dipole correction) then relaxed it for up to 12 steps, towards 0.12 eV/Å. Atoms tagged 0 stayed where the potentials put them, and those tagged 2 moved as one body. The undoped stacks' and crystalline oxides' values were calculated beforehand in the DFT code, with the same PAW files. A threshold shift is the vacuum step of a blank, which is the same stack with a layer of HfO₂, less this stack's.", "check_against_measurements": "This method missed its check: for six elements, differences between mean shifts were 0.32 V off, where 0.25 was allowed and predicting no change gives 0.44. That supports a large change's direction, and not its size. The other quantities are unchecked. No measured shift was compared for Zr.", "limits": "There is no silicon channel, gate metal or fixed charge, and the layer was put at the interface by hand. The potentials have no explicit long-range electrostatics. PET-MAD's energies favour large dipoles more than r²SCAN's do, so it probably exaggerates differences between layers. The slab's free faces can set its gap. The melt's height is fixed by an assumed volume for each oxide, which the added thickness mostly repeats.", "note": "This is one small glass. Its step scatters from glass to glass by 0.6 to 1.2 V, depending on the layer, so only the mean of many is a prediction. A state's shares are as the DFT code divides it among the atoms, and another division would give other shares.", "zero_of_the_shifts": "The blank only adds HfO₂ to HfO₂, which should shift nothing, yet its vacuum step lies 0.26 ± 0.05 V from that of the stack with no layer, for an unknown cause. So the zero of these shifts is unsure by about that much, and those from the blank were mostly more negative than the measured ones. This layer's mean shift is negative from the blank and positive from the stack with no layer, so the calculation doesn't show which way it moves a threshold.", "threshold_shift_of_all_cells_V": {"mean": -0.254, "standard_error": 0.067, "cells": 128, "mean_from_the_stack_with_no_layer": 0.01}, "r2SCAN": {"vacuum_step_hafnia_less_silica_eV": -0.963, "slab_gap_eV": 4.036, "highest_filled_state_shares": {"Si": 0.0, "O": 0.95, "Hf": 0.05, "Zr": 0.0, "La": 0.0}, "lowest_empty_state_shares": {"Si": 0.01, "O": 0.35, "Hf": 0.12, "Zr": 0.5, "La": 0.02}, "threshold_shift_V": -0.637, "largest_force_left_eV_per_angstrom": 0.076, "dopants": {"La": {"effective_coordination_number": 4.38, "oxygen_bond_angstrom": 2.342, "share_of_its_oxygens_on_Si": 0.33, "share_of_its_oxygens_on_Hf": 0.67}, "Zr": {"effective_coordination_number": 5.21, "oxygen_bond_angstrom": 2.072, "share_of_its_oxygens_on_Si": 0.24, "share_of_its_oxygens_on_Hf": 0.68}}, "Si_O_Si_bridges": 42, "oxygens_on_one_Si": 12, "O_O_bonds": 0}, "structure_from_the_learned_potentials": {"cell_angstrom": [10.5, 10.5, 29.0], "elements": "Si Si Si Si O Si O O O O O O O O Si O Si O O O O Si Si O Si O Si Si O Si O Si O O Si O O Si Si O Si O O O Si O Si O O O O O O O O Si O O O Si O O O O O O Si O O O Si O O O O Hf Hf Hf O O Hf O Hf O Hf O O Hf O O Hf Hf O O Hf Hf O O Hf Hf O O O O Hf O O Hf O Hf O O Hf O O O O O O O Hf O O O O Hf Hf O O O O O Hf Hf O O O O O O O O Hf Hf O Zr O O O O O O O Zr O O O Zr Zr O La O O Zr La O Zr", "tags": "10110101010010101001100110010000001010010001110011011111001011010101111012222222211112211112212111111122111221212121221211121121221112221212222211111111111111111111111", "positions_angstrom": [[5.241, 1.135, 10.926], [0.029, 0.477, 6.086], [0.126, 5.498, 16.778], [1.358, 0.866, 9.651], [0.359, 4.674, 5.446], [10.271, 3.068, 12.74], [9.82, 3.483, 7.468], [9.319, 2.085, 11.865], [0.684, 6.24, 7.656], [6.59, 0.684, 11.712], [0.181, 1.954, 5.434], [3.672, 9.9, 7.738], [0.243, 7.341, 9.942], [10.15, 7.222, 5.457], [4.513, 3.803, 9.406], [7.643, 7.976, 5.535], [10.369, 6.048, 9.007], [6.54, 6.491, 7.333], [8.519, 3.264, 5.166], [4.741, 10.401, 9.986], [6.495, 8.561, 13.881], [5.299, 6.483, 8.345], [2.772, 0.63, 7.136], [8.922, 7.786, 18.478], [9.181, 1.752, 10.256], [7.267, 3.893, 7.388], [9.726, 9.904, 8.606], [1.739, 4.652, 10.75], [4.418, 3.445, 7.837], [9.18, 8.419, 5.962], [9.658, 9.838, 5.286], [4.358, 3.107, 6.267], [4.987, 6.878, 5.255], [2.139, 1.494, 8.364], [0.675, 1.052, 14.874], [1.559, 10.446, 6.294], [4.289, 1.19, 12.274], [0.732, 6.16, 6.026], [6.57, 6.749, 5.745], [5.218, 7.988, 8.969], [3.713, 6.039, 5.917], [9.44, 8.628, 7.581], [3.912, 6.239, 7.521], [5.275, 2.565, 10.151], [4.117, 9.174, 9.132], [2.214, 6.164, 11.127], [8.556, 4.02, 8.343], [9.779, 0.637, 7.53], [1.048, 4.189, 16.499], [9.382, 5.618, 15.72], [2.232, 6.563, 5.524], [0.219, 1.972, 9.835], [5.307, 5.255, 9.449], [7.329, 5.687, 14.478], [8.339, 2.98, 9.586], [8.409, 4.533, 14.896], [7.074, 5.351, 5.095], [8.817, 5.601, 8.666], [9.261, 3.971, 13.621], [9.993, 3.36, 5.857], [0.511, 4.748, 9.722], [2.104, 0.626, 11.038], [3.708, 4.437, 5.569], [0.71, 9.893, 9.257], [3.584, 1.677, 6.178], [1.037, 3.906, 12.038], [7.146, 3.866, 5.763], [3.056, 3.908, 10.166], [2.844, 8.422, 9.828], [8.797, 0.194, 9.773], [1.697, 7.658, 10.677], [5.812, 2.971, 5.533], [9.888, 5.287, 18.208], [0.773, 6.551, 23.852], [7.776, 6.551, 23.845], [4.276, 10.432, 22.375], [6.025, 2.597, 23.475], [7.775, 10.434, 22.376], [6.025, 4.067, 22.082], [9.528, 6.596, 21.89], [9.524, 2.596, 23.482], [6.031, 5.479, 18.121], [5.773, 0.013, 13.443], [4.35, 5.52, 20.207], [3.811, 1.0, 16.51], [6.027, 6.595, 21.89], [9.526, 4.068, 22.091], [2.43, 6.242, 19.727], [4.264, 8.995, 12.747], [3.384, 7.993, 19.149], [10.057, 8.762, 17.258], [7.776, 5.182, 22.372], [7.771, 3.744, 23.902], [7.714, 9.278, 16.355], [0.776, 5.184, 22.378], [6.055, 6.603, 19.786], [5.583, 2.965, 19.229], [0.866, 6.93, 16.849], [1.489, 2.739, 17.965], [4.367, 4.248, 18.232], [2.56, 3.935, 19.066], [5.785, 0.593, 17.502], [2.522, 1.348, 21.893], [2.524, 9.32, 22.091], [9.495, 0.923, 19.634], [2.708, 7.963, 14.851], [6.729, 0.928, 14.863], [0.773, 10.434, 22.378], [6.027, 1.344, 21.892], [8.127, 7.564, 14.517], [2.522, 6.599, 21.894], [0.748, 5.289, 20.348], [4.275, 5.183, 22.374], [9.665, 0.98, 15.358], [4.277, 6.549, 23.848], [1.193, 10.222, 14.098], [9.524, 9.319, 22.086], [4.276, 3.742, 23.901], [4.33, 0.026, 20.167], [6.026, 9.317, 22.086], [5.994, 1.073, 19.615], [7.809, 5.641, 20.199], [6.232, 8.391, 19.051], [0.775, 1.302, 23.853], [4.156, 5.604, 13.792], [9.803, 6.639, 19.825], [2.525, 2.596, 23.478], [5.009, 7.528, 16.127], [7.774, 8.993, 23.903], [0.772, 8.994, 23.903], [0.737, 0.002, 20.202], [3.199, 5.926, 17.699], [2.48, 9.826, 19.345], [2.524, 7.847, 23.479], [4.276, 8.991, 23.902], [0.776, 3.744, 23.905], [7.708, 0.158, 20.292], [7.776, 1.302, 23.852], [7.826, 1.782, 18.395], [4.274, 1.3, 23.847], [2.525, 4.069, 22.089], [9.525, 1.348, 21.896], [6.026, 7.845, 23.475], [9.524, 7.846, 23.476], [9.348, 7.391, 13.062], [7.973, 0.971, 16.415], [1.524, 8.495, 12.073], [0.946, 7.743, 19.723], [1.747, 1.557, 16.006], [0.784, 2.265, 13.756], [2.698, 1.152, 18.32], [3.928, 3.084, 16.637], [7.995, 3.363, 15.954], [2.743, 10.288, 12.734], [9.566, 0.086, 17.83], [9.87, 8.382, 15.302], [1.175, 5.849, 14.135], [5.928, 8.978, 17.243], [4.558, 7.438, 14.129], [3.973, 0.414, 14.6], [7.9, 4.024, 18.309], [10.323, 2.604, 18.961], [3.914, 9.575, 17.161], [2.88, 7.779, 16.915], [2.566, 4.199, 14.481], [1.502, 9.266, 17.574], [0.706, 7.687, 13.869]]}, "structure_after_r2SCAN": {"cell_angstrom": [10.5, 10.5, 29.0], "elements": "Si Si Si Si O Si O O O O O O O O Si O Si O O O O Si Si O Si O Si Si O Si O Si O O Si O O Si Si O Si O O O Si O Si O O O O O O O O Si O O O Si O O O O O O Si O O O Si O O O O Hf Hf Hf O O Hf O Hf O Hf O O Hf O O Hf Hf O O Hf Hf O O Hf Hf O O O O Hf O O Hf O Hf O O Hf O O O O O O O Hf O O O O Hf Hf O O O O O Hf Hf O O O O O O O O Hf Hf O Zr O O O O O O O Zr O O O Zr Zr O La O O Zr La O Zr", "tags": "10110101010010101001100110010000001010010001110011011111001011010101111012222222211112211112212111111122111221212121221211121121221112221212222211111111111111111111111", "positions_angstrom": [[5.266, 1.147, 10.896], [0.029, 0.477, 6.086], [0.339, 5.391, 16.549], [1.367, 0.853, 9.656], [0.359, 4.674, 5.446], [10.31, 3.047, 12.691], [9.82, 3.483, 7.468], [9.342, 2.044, 11.857], [0.684, 6.24, 7.656], [6.646, 0.714, 11.628], [0.181, 1.954, 5.434], [3.672, 9.9, 7.738], [0.261, 7.328, 9.959], [10.15, 7.222, 5.457], [4.533, 3.807, 9.396], [7.643, 7.976, 5.535], [10.37, 6.049, 9.011], [6.54, 6.491, 7.333], [8.519, 3.264, 5.166], [4.743, 10.411, 9.97], [6.608, 8.6, 13.794], [5.299, 6.483, 8.345], [2.772, 0.63, 7.136], [8.834, 7.35, 18.349], [9.177, 1.73, 10.251], [7.267, 3.893, 7.388], [9.726, 9.904, 8.606], [1.752, 4.623, 10.691], [4.418, 3.445, 7.837], [9.18, 8.419, 5.962], [9.658, 9.838, 5.286], [4.358, 3.107, 6.267], [4.987, 6.878, 5.255], [2.139, 1.494, 8.364], [0.8, 1.032, 14.865], [1.559, 10.446, 6.294], [4.337, 1.191, 12.259], [0.732, 6.16, 6.026], [6.57, 6.749, 5.745], [5.225, 7.991, 8.962], [3.713, 6.039, 5.917], [9.44, 8.628, 7.581], [3.912, 6.239, 7.521], [5.301, 2.583, 10.139], [4.119, 9.173, 9.133], [2.256, 6.124, 11.058], [8.556, 4.02, 8.343], [9.779, 0.637, 7.53], [1.27, 4.111, 16.208], [9.534, 5.587, 15.59], [2.232, 6.563, 5.524], [0.215, 1.947, 9.824], [5.32, 5.259, 9.447], [7.433, 5.823, 14.388], [8.348, 2.972, 9.582], [8.478, 4.62, 14.725], [7.074, 5.351, 5.095], [8.817, 5.601, 8.666], [9.315, 4.071, 13.437], [9.993, 3.36, 5.857], [0.5, 4.73, 9.701], [2.135, 0.612, 11.028], [3.708, 4.437, 5.569], [0.712, 9.888, 9.245], [3.584, 1.677, 6.178], [1.11, 3.822, 11.973], [7.146, 3.866, 5.763], [3.067, 3.878, 10.122], [2.85, 8.413, 9.82], [8.789, 0.172, 9.763], [1.724, 7.632, 10.691], [5.812, 2.971, 5.533], [10.213, 5.04, 18.011], [0.97, 6.437, 23.754], [7.973, 6.437, 23.746], [4.473, 10.318, 22.276], [6.222, 2.482, 23.376], [7.972, 10.32, 22.278], [6.222, 3.953, 21.984], [9.725, 6.482, 21.791], [9.722, 2.482, 23.383], [6.209, 5.431, 17.956], [5.904, 0.017, 13.385], [4.537, 5.454, 20.076], [4.057, 1.001, 16.42], [6.224, 6.481, 21.791], [9.723, 3.953, 21.992], [2.594, 6.176, 19.592], [4.384, 8.978, 12.623], [3.363, 8.001, 19.137], [10.306, 8.443, 17.493], [7.973, 5.068, 22.273], [7.968, 3.63, 23.804], [7.664, 9.165, 16.223], [0.973, 5.07, 22.279], [6.299, 6.436, 19.688], [5.757, 2.929, 19.073], [1.099, 6.812, 16.57], [1.654, 2.74, 17.757], [4.549, 4.218, 18.083], [2.711, 3.947, 18.868], [5.988, 0.507, 17.453], [2.719, 1.233, 21.794], [2.721, 9.206, 21.992], [9.692, 0.813, 19.543], [2.88, 8.009, 14.763], [6.898, 0.902, 14.8], [0.97, 10.32, 22.279], [6.224, 1.23, 21.793], [8.24, 7.688, 14.578], [2.719, 6.484, 21.795], [0.963, 5.178, 20.268], [4.472, 5.069, 22.275], [9.853, 0.971, 15.52], [4.474, 6.435, 23.749], [1.276, 10.208, 14.06], [9.721, 9.204, 21.987], [4.473, 3.628, 23.802], [4.554, 0.005, 20.061], [6.223, 9.202, 21.987], [6.203, 1.064, 19.556], [7.98, 5.329, 20.11], [6.276, 8.262, 19.094], [0.972, 1.188, 23.754], [4.319, 5.632, 13.657], [9.872, 6.288, 19.69], [2.722, 2.482, 23.379], [5.108, 7.544, 16.052], [7.971, 8.879, 23.804], [0.969, 8.88, 23.805], [0.941, -0.132, 20.083], [3.41, 5.956, 17.616], [2.732, 9.924, 19.186], [2.721, 7.732, 23.38], [4.473, 8.877, 23.803], [0.972, 3.63, 23.806], [7.888, 0.096, 20.206], [7.972, 1.187, 23.753], [8.033, 1.708, 18.287], [4.472, 1.186, 23.748], [2.722, 3.955, 21.99], [9.722, 1.233, 21.797], [6.223, 7.731, 23.376], [9.721, 7.731, 23.377], [9.482, 7.613, 13.132], [8.088, 0.712, 16.398], [1.61, 8.449, 12.095], [0.844, 7.488, 19.185], [1.973, 1.525, 15.892], [0.772, 2.252, 13.75], [2.934, 1.231, 18.194], [4.177, 3.066, 16.471], [8.019, 3.446, 15.729], [2.838, 10.224, 12.691], [9.537, -0.288, 17.904], [9.982, 8.378, 15.489], [1.314, 5.867, 13.961], [5.998, 8.875, 17.288], [4.73, 7.458, 14.02], [4.143, 0.3, 14.559], [8.054, 3.938, 17.984], [10.533, 2.416, 18.742], [4.044, 9.582, 17.202], [3.022, 7.782, 16.821], [2.716, 4.197, 14.202], [1.667, 9.273, 17.47], [0.817, 7.728, 13.985]]}, "run_times": ["melt and quench of 2 cells with the learned potential PET-MAD, 64 runs (167 atoms): 2,457 to 5,868 s each on 4 vCPUs (AMD EPYC, Intel Xeon).", "r²SCAN relaxation, 128 runs (167 atoms): 83 to 925 s each on 16 vCPUs (AMD EPYC, Intel Xeon).", "HSE06 single point, 4 runs (167 atoms): 431 to 597 s each on 16 vCPUs (AMD EPYC)."]}